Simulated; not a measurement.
{"series": "Zr on C's site in 4H-SiC, at each charge, as a scatterer of heat", "what_changes": "the charge", "about": "These values are gathered from the members' own records, and the series may have further members that aren't given here. A pair of members is compared in the methods that have both. The methods disagree on it if two put it in opposite orders, each by more than any stated margin, and it's otherwise too close to tell if one is within that margin. Signs are counted likewise. A percentage is null where the mean size is within the margin. Agreement between methods doesn't show that they're right.", "quantities": [{"quantity": "the thermal resistivity that 1e20 defects per cm³ add at 300 K, in m K/kW", "methods_and_checks": ["Each value is from VASP's force constants in that method, our T-matrix for one defect, and phono3py's Boltzmann equation, with our own sum over the three lowest branches. HSE06 and PBEsol take part of their force constants from r²SCAN, so the three aren't independent. Scattering by free carriers is left out, and for dopants that give them the measured added resistivity is typically four times r²SCAN's. For other impurities r²SCAN's is typically off by a factor of 1.6, either way. Both missed our pass mark of 1.5. Defects nearly always lower the conductivity, so the tally of signs says little here."], "members": [{"member": "a charge of +2", "note": "It's at 2a (0, 0, 0.1874). In r²SCAN the guest has moved 1.0 Å off the site of the C that it replaces, so it isn't a plain substitution.", "r²SCAN": 7.09, "HSE06": 6.85, "PBEsol": 7.28}, {"member": "a charge of +1", "note": "It's at 2a (0, 0, 0.1874). In r²SCAN the guest has moved 1.0 Å off the site of the C that it replaces, so it isn't a plain substitution.", "r²SCAN": 5.76, "HSE06": 5.58, "PBEsol": 6.31}], "agreement": {"all methods": {"on_each_member's_sign": {"agree": 2, "disagree": 0}, "on_each_pair's_order": {"agree": 1, "disagree": 0}}, "HSE06 against r²SCAN": {"on_each_member's_sign": {"agree": 2, "disagree": 0}, "on_each_pair's_order": {"agree": 1, "disagree": 0}, "mean_difference": -0.21, "mean_absolute_difference_as_percent_of_the_mean_size": 3.3, "mean_absolute_difference_in_changes_between_members_as_percent_of_their_mean_size": 4.5}, "PBEsol against r²SCAN": {"on_each_member's_sign": {"agree": 2, "disagree": 0}, "on_each_pair's_order": {"agree": 1, "disagree": 0}, "mean_difference": 0.37, "mean_absolute_difference_as_percent_of_the_mean_size": 5.8, "mean_absolute_difference_in_changes_between_members_as_percent_of_their_mean_size": 27.1}}}, {"quantity": "the fall in the conductivity, as a mean over directions, at 300 K with 1e20 defects per cm³, in per cent", "methods_and_checks": ["Each value is from VASP's force constants in that method, our T-matrix for one defect, and phono3py's Boltzmann equation, with our own sum over the three lowest branches. HSE06 and PBEsol take part of their force constants from r²SCAN, so the three aren't independent. Scattering by free carriers is left out, and for dopants that give them the measured added resistivity is typically four times r²SCAN's. For other impurities r²SCAN's is typically off by a factor of 1.6, either way. Both missed our pass mark of 1.5. Defects nearly always lower the conductivity, so the tally of signs says little here."], "members": [{"member": "a charge of +2", "note": "It's at 2a (0, 0, 0.1874). In r²SCAN the guest has moved 1.0 Å off the site of the C that it replaces, so it isn't a plain substitution.", "r²SCAN": 74.5, "HSE06": 75.7, "PBEsol": 75.1}, {"member": "a charge of +1", "note": "It's at 2a (0, 0, 0.1874). In r²SCAN the guest has moved 1.0 Å off the site of the C that it replaces, so it isn't a plain substitution.", "r²SCAN": 70.4, "HSE06": 71.7, "PBEsol": 72.3}], "agreement": {"margin": 1.0, "all methods": {"on_each_member's_sign": {"agree": 2, "disagree": 0}, "on_each_pair's_order": {"agree": 1, "disagree": 0}}, "HSE06 against r²SCAN": {"on_each_member's_sign": {"agree": 2, "disagree": 0}, "on_each_pair's_order": {"agree": 1, "disagree": 0}, "mean_difference": 1.25, "mean_absolute_difference_as_percent_of_the_mean_size": 1.7, "mean_absolute_difference_in_changes_between_members_as_percent_of_their_mean_size": 2.4}, "PBEsol against r²SCAN": {"on_each_member's_sign": {"agree": 2, "disagree": 0}, "on_each_pair's_order": {"agree": 1, "disagree": 0}, "mean_difference": 1.25, "mean_absolute_difference_as_percent_of_the_mean_size": 1.7, "mean_absolute_difference_in_changes_between_members_as_percent_of_their_mean_size": 31.7}}}, {"quantity": "the guest's mean stiffness against being moved alone, as a change in per cent from that of the atom that it replaces", "methods_and_checks": ["Each value is from VASP's force constants in that method, our T-matrix for one defect, and phono3py's Boltzmann equation, with our own sum over the three lowest branches. HSE06 and PBEsol take part of their force constants from r²SCAN, so the three aren't independent. Scattering by free carriers is left out, and for dopants that give them the measured added resistivity is typically four times r²SCAN's. For other impurities r²SCAN's is typically off by a factor of 1.6, either way. Both missed our pass mark of 1.5."], "members": [{"member": "a charge of +2", "note": "It's at 2a (0, 0, 0.1874). In r²SCAN the guest has moved 1.0 Å off the site of the C that it replaces, so it isn't a plain substitution.", "r²SCAN": -7.0, "HSE06": -8.0, "PBEsol": -7.0}, {"member": "a charge of +1", "note": "It's at 2a (0, 0, 0.1874). In r²SCAN the guest has moved 1.0 Å off the site of the C that it replaces, so it isn't a plain substitution.", "r²SCAN": 2.0, "HSE06": 1.0, "PBEsol": 0.0}], "agreement": {"margin": 2.0, "all methods": {"on_each_member's_sign": {"agree": 1, "disagree": 0, "too_close_to_tell": 1}, "on_each_pair's_order": {"agree": 1, "disagree": 0}}, "HSE06 against r²SCAN": {"on_each_member's_sign": {"agree": 1, "disagree": 0, "too_close_to_tell": 1}, "on_each_pair's_order": {"agree": 1, "disagree": 0}, "mean_difference": -1.0, "mean_absolute_difference_as_percent_of_the_mean_size": 22.2, "mean_absolute_difference_in_changes_between_members_as_percent_of_their_mean_size": 0.0}, "PBEsol against r²SCAN": {"on_each_member's_sign": {"agree": 1, "disagree": 0, "too_close_to_tell": 1}, "on_each_pair's_order": {"agree": 1, "disagree": 0}, "mean_difference": -1.0, "mean_absolute_difference_as_percent_of_the_mean_size": 22.2, "mean_absolute_difference_in_changes_between_members_as_percent_of_their_mean_size": 22.2}}}]}